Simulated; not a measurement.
{"formula": "V15WFe4", "space_group": "P4/mmm", "property": "Bader charges", "method": {"name": "r²SCAN, with Bader's analysis of the density", "program": "our DFT code", "known_error": "In our tests on over 100 crystals, our DFT code's and VASP's mean charges of an element differed by 0.01 e in the median, and by about 0.3 e at most, in perchlorates, where our DFT code's match a calculation with all the electrons."}, "notes": ["Sites are numbered by element in the order of the structure's list, and are given only where an element's atoms differ by 0.05 e or more.", "A Bader charge is not an oxidation state: in a salt it's usually smaller, and in an alloy it also counts how the atoms share the space.", "Our own script averages the atoms' charges, and gives any maximum of the density on a bond between two like atoms of a non-metal or metalloid to those atoms.", "Electrons between the atoms, as in an electride, count as an atom's unless the density has a maximum there.", "The values leave out spin–orbit coupling.", "The remaining notes are on the crystal's structure and ground state.", "r²SCAN puts the magnetic metals Cr, Fe and Co too low in energy beside many of their compounds, so one that has been made can seem unstable, most of all where that element is among its competing phases.", "r²SCAN can give a metal moments that are too large, or that the real one lacks, and can choose the wrong order."], "values": {"mean_charges_e": {"V": 0.37, "W": -1.33, "Fe": -1.06}, "charges_of_unlike_sites_e": {"V1": 0.4, "V2": 0.45, "V3": 0.15, "V4": 0.16, "V5": 0.45, "V6": 0.46}, "mean_basin_volumes_Å3": {"V": 11.8, "W": 20.2, "Fe": 15.4}}, "structure": {"cell": {"a": 4.174, "c": 14.848}, "sites": [["V", "1a", 0, 0, 0], ["V", "2e", 0, 0.5, 0.5], ["V", "2g", 0, 0, 0.2028], ["V", "2g", 0, 0, 0.4013], ["V", "4i", 0, 0.5, 0.1044], ["V", "4i", 0, 0.5, 0.3017], ["W", "1c", 0.5, 0.5, 0], ["Fe", "2h", 0.5, 0.5, 0.2027], ["Fe", "2h", 0.5, 0.5, 0.4005]], "relaxed_in": "r²SCAN", "starting_structure": "a calculated one from the Alexandria database"}, "ground_state": {"method": "r²SCAN", "program": "our DFT code", "energy_above_hull_meV_per_atom": 25, "magnetic_order": "ferrimagnetic"}, "run_times": {"this_property": ["Our DFT code, r²SCAN single point with Bader charges (20 atoms, 768 k-points, spin-polarised): 4.2 min on 16 vCPUs (Intel Xeon)."]}}